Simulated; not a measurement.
{"formula": "SrBi2O4", "space_group": "R-3m", "property": "band gap under pressure", "method": {"name": "r²SCAN+rVV10, from cells of slightly less and more volume with the shape and atoms relaxed, at 0 K", "program": "dft", "known_error": "In our tests of r²SCAN on nine mostly stiff crystals without moments, the gap's dE/d ln V was on average 1.0 eV from the measured one and its dE/dP 7 meV per GPa, though a soft crystal's error per GPa can be many times that."}, "notes": ["Its molecules, chains or layers are only weakly bound to one another, so the modulus, and any slope per GPa, is rough.", "The slopes leave out spin–orbit coupling, which can change them.", "The remaining notes are on the crystal's structure and ground state.", "Without spin–orbit coupling, a wide gap in r²SCAN+rVV10 of an oxide of Bi is typically within about 10% of the measured edge of absorption."], "caution": "Some of these results are doubtful; see the notes after them.", "structure": {"cell": {"a": 3.966, "c": 29.43}, "sites": [["Sr", "3a", 0, 0, 0], ["Bi", "6c", 0, 0, 0.2275], ["O", "6c", 0, 0, 0.1041], ["O", "6c", 0, 0, 0.2957]], "relaxed_in": "r²SCAN+rVV10", "starting_structure": "a calculated one from the Alexandria database"}, "values": {"gap_slope_with_pressure_meV_per_GPa": -64.8, "gap_slope_with_log_volume_eV": 2.89, "least_direct_gap_slope_with_log_volume_eV": 3.7, "hydrostatic_bulk_modulus_GPa": 44.6}, "ground_state": {"method": "r²SCAN+rVV10", "program": "dft", "energy_above_hull_meV_per_atom": 72, "band_gap_eV": 2.57, "band_gap_with_spin_orbit_eV": 2.5, "magnetic_order": "none"}, "notes_on_the_results": {"notes": ["With 2% less and more volume (steps of 0.02 in ln V), and the shape and atoms relaxed, the pressure changes by +1.02 and −0.76 GPa, which is a bulk modulus of 44.6 GPa. Each 1% of volume changes a by 0.11% and c by 0.77%.", "The r²SCAN+rVV10 gap changes by −57 meV when squeezed and by +58 meV when stretched, so dE/d ln V is 2.89 eV and dE/dP is −64.8 meV per GPa.", "The least direct gap changes by −77 meV when squeezed and by +71 meV when stretched, so its dE/d ln V is 3.70 eV and its dE/dP is −83.0 meV per GPa.", "In this method a strain lowers the structure's energy, so it is mechanically unstable, and these results are for it with its symmetry kept.", "The remaining notes are on the crystal's structure and ground state.", "The crystal lies 72 meV per atom above another structure of this formula, one from the Materials Project in space group C2/m."]}, "run_times": {"this_property": ["r²SCAN+rVV10 relaxation in a fixed cell, 5 runs (7 atoms, 392 k-points): from 5 s (1 step) to 9 s (5 steps) on 16 vCPUs (AMD EPYC), summing to 39 s.", "r²SCAN+rVV10 single point with band energies, 3 runs (7 atoms, 100 k-points, bands at 41 k-points): 7 s each on 4 vCPUs (AMD EPYC), summing to 21 s.", "Together these used 12 vCPU-minutes."]}}